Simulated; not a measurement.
{"formula": "YBiCr2O8", "space_group": "F222", "property": "effective masses", "method": {"name": "r²SCAN+U without spin–orbit coupling or phonons, as the bare bands' conductivity masses, averaged over each edge's carriers at 300 K", "program": "The DFT code and BoltzTraP2 26.3.1"}, "notes": ["A carrier's mass is the harmonic mean over directions.", "The distance to the next band is the least at one k-point, among the states within 0.1 eV of the edge.", "A density-of-states mass is that of one band with both spins which would hold as many carriers.", "Spin–orbit coupling on its heavy atoms can change the masses markedly.", "The moments are held in their order, which a real crystal may have lost at 300 K. Another order, even of nearly the same energy, can halve or double a heavy mass.", "These masses can depend strongly on the U, and with the same U two codes differed by a quarter in one of our tests. Real carriers in such a crystal may hop as small polarons, which are left out.", "Coordinates of k are in the reciprocal axes of the conventional cell.", "The remaining notes are on the crystal's structure and ground state.", "r²SCAN+U can choose the wrong magnetic order, or give one to a crystal that really has none.", "With a U, an order of the d orbitals can distort a crystal far more than it really does."], "caution": "Some of these results are doubtful; see the notes after them.", "values": {"electron_mass_mₑ": 7.1, "electron_masses_by_direction_mₑ": {"along a": 4.1, "along b": 9.7, "along c": 13}, "electron_density_of_states_mass_mₑ": 8.5, "effective_density_of_conduction_states_at_300_K_per_cm3": 6.3e+20, "conduction_bottom_at": "near k = (0.26, 0.04, 0.41)", "distance_to_the_next_conduction_band_of_its_spin_eV": 0.02, "distance_to_the_conduction_bottom_of_the_other_spin_eV": 0.81, "hole_mass_mₑ": 2.9, "hole_masses_by_direction_mₑ": {"along a": 1.7, "along c": 4.2, "along b": 5.2}, "hole_density_of_states_mass_mₑ": 2.0, "effective_density_of_valence_states_at_300_K_per_cm3": 7.2e+19, "valence_top_at": "zone-boundary point k = (0, 1, 1)", "distance_to_the_next_valence_band_of_its_spin_eV": 0.43, "distance_to_the_valence_top_of_the_other_spin_eV": 1.89}, "structure": {"cell": {"a": 6.331, "b": 10.078, "c": 10.277}, "sites": [["Y", "4a", 0, 0, 0], ["Bi", "4c", 0.25, 0.25, 0.25], ["Cr", "4b", 0, 0, 0.5], ["Cr", "4d", 0.25, 0.25, 0.75], ["O", "16k", 0.081, 0.1597, 0.8431], ["O", "16k", 0.1753, 0.093, 0.4147]], "relaxed_in": "r²SCAN+U (U = 1 eV on Cr)", "starting_structure": "a calculated one, made by putting other elements into a structure from the Materials Project or the Crystallography Open Database and relaxing it with the learned potential PET-OMat"}, "ground_state": {"method": "r²SCAN+U", "program": "dft", "energy_above_hull_meV_per_atom": 48, "magnetic_order": "ferromagnetic"}, "notes_on_the_results": {"notes": ["HSE06 puts the conduction bottom at Γ, so the electrons' masses may differ from these.", "The gap of these bands, 0.17 eV, is well under HSE06's, 1.66, but HSE06 can overstate the gaps of such compounds, so either may be the nearer.", "The real crystal may be a metal, without these band edges.", "The remaining notes are on the crystal's structure and ground state.", "The crystal's relaxation began in space group I-4m2 with 12 atoms in the primitive cell, and didn't keep that symmetry.", "In our tests on oxides of tetravalent or pentavalent Cr, so narrow a gap in r²SCAN with a U was typically a quarter of HSE06's. So it may be several times too narrow, though the only one that we could set against measurement was too wide."], "on_the_method": {"known_error": "We have no test on magnets or on bands as narrow as its electrons', whose masses depend strongly on the functional and the U, and whose real carriers often hop as small polarons."}}, "run_times": {"this_property": ["r²SCAN+U single point with band energies, 4 runs (12 atoms, 256 k-points, spin-polarised): from 25 s (bands at 64 k-points) to 61 s (bands at 320 k-points) on 16 vCPUs (AMD EPYC), summing to 2.9 min.", "r²SCAN+U single point with band energies (12 atoms, 256 k-points, bands at 1 k-point, spin-polarised): 44 s on 4 vCPUs (AMD EPYC).", "BoltzTraP2, band interpolation and Boltzmann transport (12 atoms, 4 bands, 304 irreducible k-points): 5 s on 4 vCPUs (AMD EPYC).", "Together these used 49 vCPU-minutes."]}}